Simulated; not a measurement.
{"step": "CH* → C* + H*", "face": "Mo₅Si₃(110)", "about": "Part of a network of reactions for the thermal atomic layer deposition of Mo5Si3 on itself. The slab was cut from the crystal at rev-vdW-DF2's lattice (a = 9.661, c = 4.905 Å), and is 6.8 Å thick, with its lowest 39% of atoms held and Si outermost. In rev-vdW-DF2 it had the lowest surface energy of 18 endings of 3 low-index faces that aren't polar, each in its smallest cell, at chemical potentials midway between those of the film's equilibria with its two neighbouring solids. In rev-vdW-DF2's tests of this slab with Cl, CO and an adatom, a finer k-mesh than the energies' moved an energy of adsorption by up to 0.01 eV (0.7%), a wider cell (where the site was the same) by 0.010 eV (0.5%), and more held layers by 0.11 eV (5.8%), where the percentages are of those energies' mean size.", "method": "Plane-wave PAW DFT in our DFT code. rev-vdW-DF2 made the structures and vibrations, from starts that learned potentials proposed, and r²SCAN+rVV10, optB88-vdW and RPBE are single points on those structures. optB88-vdW is close kin to rev-vdW-DF2, so their agreement shows little, and RPBE has no dispersion, so it binds large fragments too weakly. A star marks what is adsorbed. Each fragment is alone in its cell on a clean face, where a film that grows is crowded and rough. Energies are electronic, with no zero-point energy unless they say so. The slab is Mo30Si24, with its lowest 21 atoms held, in a cell of 1.01 nm² by 22.5 Å, with a dipole correction. Its k-mesh is 2×2 shifted for structures and 3×3 for energies, which are extrapolated from a Gaussian smearing of 0.2 eV. Each energy had a search for lower electronic states. rev-vdW-DF2's also tested for a magnet, and the other methods have spin only where it found one. Wavenumbers are with the slab held still, so by the reduced mass the stretch of a bond to one of its atoms is too low, by up to about half where that atom is much the lighter. Reactants and products are each at their lowest found, and apart, from runs that aren't among those timed here. Atoms count as bonded within 1.22 times the sum of their covalent radii plus 0.1 Å, and hollows of different stacking aren't told apart.", "search": "The learned potential PET-MAD began 18 scans and 40 guesses with the bonds half made, and refined the lowest, which it also tried at 24 other places. Another learned potential climbed from 32 copies of the lowest tops. DFT tried 2 of the lowest paths, and a lower one may exist. Moves between sites and conformers are taken to be faster than the step. One calculator jumped between all these structures, which is the likely cause of any warning on its trajectory's energy.", "known_errors": ["Against 15 barriers of small molecules on Ru, Rh, Ir and NiAl, derived from measurements (three are those of functionals that match molecular beams, one of them RPBE), the mean absolute error was 0.41 eV (46% of the mean size) in rev-vdW-DF2, 0.50 (55%) in r²SCAN+rVV10, 0.35 (39%) in optB88-vdW and 0.16 (18%) in RPBE. On average rev-vdW-DF2 put the 7 from the gas 0.56 eV (77%) too low, the 5 splittings on the surface 0.29 eV (31%) too low and the 3 recombinations 0.28 eV (22%) too high. In rev-vdW-DF2, 29 differences between them of over 0.2 eV (0.87 on average) were 58% off, and 86% had the right sign. So rev-vdW-DF2 missed our pass mark (0.2 eV and 25%, with differences under 50% off and 85% right in sign). RPBE met it. Trends between faces are barely tested. No measured case had a halogen, a precursor or a large ligand, or was on Mo or a silicide.", "A random 162 steps were searched again on PET-MAD alone, about three times as hard and from another seed. In rev-vdW-DF2 its top was over 0.1 eV lower (about 14% of a typical barrier) in 24, and that much higher in 11. Only 10 of the lower ones were converged saddles that lead to the products, and those were at most 0.5 eV lower.", "As a test of the program alone, VASP made r²SCAN+rVV10 single points on the same structures for 1099 steps of smaller fragments without spin. Its barriers differed from our DFT code's by a mean 0.004 eV (0.6% of their mean size), and by at most 0.03."], "outcome": "The top is a saddle that was converged on DFT's forces, with a negative curvature along its mode. DFT relaxations from its two sides gave the structures before and after it. Those could stop at 0.05 eV/Å, so either may be a shelf and no true minimum.", "top_above_the_reactants_eV": {"rev-vdW-DF2": 1.54, "r²SCAN+rVV10": 1.59, "optB88-vdW": 1.58, "RPBE": 1.59, "range": "0.05 eV, 3% of their mean size (0.05 eV without RPBE)"}, "reaction_energy_eV": {"rev-vdW-DF2": 0.64, "r²SCAN+rVV10": 0.65, "optB88-vdW": 0.63, "RPBE": 0.69, "range": "0.06 eV, 9% of their mean size (0.02 eV without RPBE)", "signs": "agree"}, "rates": {"about": "By transition-state theory, at kT/h over the highest in free energy of the top and the two sides, with no tunnelling, diffusion or count of equivalent paths. Where two fragments meet, a constant is per site, and is to be multiplied by both coverages. The adsorbate's atoms vibrate harmonically on a rigid slab, with imaginary modes and those under 50 cm⁻¹ raised to that, which understates the entropy of what is loosely bound.", "°C": [200, 300, 400], "forward": {"rev-vdW-DF2_zero_point_change_to_the_top_eV": -0.12, "rev-vdW-DF2_prefactor_over_the_top_at_300_°C_per_s": "7.8e+12", "log10_rate_constant_per_s": {"rev-vdW-DF2": [-2.2, 0.5, 2.3], "r²SCAN+rVV10": [-2.8, 0.0, 1.9], "optB88-vdW": [-2.7, 0.1, 2.0], "RPBE": [-2.8, 0.0, 1.9], "range": [0.6, 0.5, 0.4], "range_without_RPBE": [0.6, 0.5, 0.4]}}, "backward": {"rev-vdW-DF2_zero_point_change_to_the_top_eV": -0.05, "rev-vdW-DF2_prefactor_over_the_top_at_300_°C_per_s": "1.0e+13", "log10_rate_constant_per_s": {"rev-vdW-DF2": [3.9, 5.6, 6.7], "r²SCAN+rVV10": [3.4, 5.1, 6.3], "optB88-vdW": [3.4, 5.1, 6.3], "RPBE": [3.9, 5.5, 6.7], "range": [0.5, 0.5, 0.4], "range_without_RPBE": [0.5, 0.5, 0.4]}}}, "in_rev-vdW-DF2": {"apart": {"CH*": "C to 2 Mo and 1 Si", "C*": "C to 2 Mo and 1 Si", "H*": "H to 2 Mo"}, "along_the_path": {"before": {"eV_against_the_top_on_the_structures_mesh": -1.47, "parting_C1–H2_Å": 1.1, "bonded": "C to 2 Mo and 1 Si"}, "top": {"eV_against_the_top_on_the_structures_mesh": 0.0, "parting_C1–H2_Å": 1.7, "bonded": "C to 2 Mo and 1 Si; H to 1 Mo"}, "after": {"eV_against_the_top_on_the_structures_mesh": -0.15, "parting_C1–H2_Å": 2.27, "bonded": "C to 2 Mo and 1 Si; H to 1 Mo and 1 Si"}}, "at_the_top": {"bonds_to_the_slab_Å": {"C1–Si(s)": [1.89], "C1–Mo(s)": [1.99, 2.06], "H2–Mo(s)": [1.81]}, "bader_charge_e": -1.51, "bader_charges_e": {"C1": -1.37, "H2": -0.15}, "work_function_eV": {"clean": 4.92, "with_it": 4.93}, "d_band_centre_of_the_bonded_atoms_when_clean_eV": -0.32, "largest_move_of_a_slab_atom_Å": 0.19, "wavenumbers_cm-1": "960i 461 516 592 683 1528", "structure_Å": "C1 0.00 0.00 0.19; H2 -1.17 -1.17 0.58; Si(s) -1.15 1.11 -0.80; Mo(s) 1.64 0.34 -0.87; Mo(s) -0.25 -1.74 -0.88"}}, "run_times": ["a search for a fragment's poses with the learned potential PET-MAD (56 atoms): 89 s on 16 vCPUs (AMD EPYC).", "a search for a step's saddles with the learned potential PET-MAD (56 atoms): 1,036 s on 16 vCPUs (Intel Xeon).", "rev-vdW-DF2 search for a saddle and its ends in our DFT code, with the learned potential PET-MAD choosing the steps (56 atoms): 333 s on 16 vCPUs (AMD EPYC).", "rev-vdW-DF2 relaxation of a slab in our DFT code (54 atoms): 20 s on 16 vCPUs (AMD EPYC).", "rev-vdW-DF2 single point on a slab in our DFT code, with a search for lower electronic states, 3 runs (54 to 56 atoms): 14 to 134 s each on 16 vCPUs (AMD EPYC, Intel Xeon).", "r²SCAN+rVV10 single point on a slab in our DFT code, with a search for lower electronic states, 2 runs (54 to 56 atoms): 82 to 105 s each on 16 vCPUs (AMD EPYC, Intel Xeon).", "optB88-vdW single point on a slab in our DFT code, with a search for lower electronic states, 2 runs (54 to 56 atoms): 19 to 51 s each on 16 vCPUs (AMD EPYC).", "RPBE single point on a slab in our DFT code, with a search for lower electronic states, 2 runs (54 to 56 atoms): 15 to 16 s each on 16 vCPUs (AMD EPYC).", "searches for saddles and their ends with a learned potential, and not DFT (56 atoms): 9 s on one shared H100.", "rev-vdW-DF2 force constants of an adsorbate by finite differences in our DFT code (56 atoms): 221 s on 16 vCPUs (Intel Xeon)."]}